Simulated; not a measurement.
{"material": "amorphous La₂O₃", "defect": "interstitial Mg", "method": "These results are calculated by density functional theory, in the hybrid HSE06 unless a key names another functional. The film is modelled by 6 periodic cells, with no surface, which were chosen from 9 for a low energy and a wide gap. First the learned potential PET-MAD-S 1.6 quenched them from the melt at about 400 K/ps, with springs to keep hot anions from pairing. r²SCAN then aged each by keeping whichever of over 100 local disturbances lowered it, and r²SCAN+rVV10 relaxed it to zero stress. Plain r²SCAN then relaxed its atoms once more. Each site is a random hollow of a cell. The film only relaxes about the defect, and isn't melted or annealed with it, so an impurity that was there during growth may be bonded otherwise. The search can move the defect by a bond or more, and to another place at each charge. Our plane-wave PAW DFT code relaxed each charge at fixed volume and spin, first in r²SCAN (500 eV) from distorted starts and from the neighbouring charges' structures, and then in HSE06 (450 eV) from the best of those, at Γ. Spin–orbit coupling and zero-point motion are left out. Charged cells have Kumagai and Oba's correction, and vertical levels that of Gake et al., both in our own code, with the film's dielectric constants from perturbation theory in r²SCAN, at Γ in one to three of its cells.", "known_error": "In our tests, mostly on vacancies, H and main-group guests in oxides and nitrides, a site's thermodynamic level in HSE06 moved by 0.05 eV in VASP at the same structures (root mean square), by 0.2 in a cell four times as large, and by 0.2 with 60% more starts, which moved a mean of six sites by 0.1. Most hardly moved, and a few by 1 eV or more. Those starts moved HSE06's vertical levels by 0.4 eV, and formation energies in both HSE06 and r²SCAN by 0.2, apart from two sites in Si₃N₄. Where we compared them, HSE06's gaps of such cells lay from about 1.5 eV under measured ones (SiO₂ and AlN) to about 1 over (Nb₂O₅), so whether a level near an edge is in a real film's gap isn't settled.", "check_against_measurements": "In HSE06, eleven vertical levels in amorphous oxides were 0.9 eV from measured absorption, photoemission and detrapping energies (root mean square), which misses our bar of 0.6, though an absorption also has the attraction that these leave out. The error in a change was 1.2 eV, against 2.1 for predicting none. HSE06's thermodynamic levels in two silicate glasses failed against redox potentials in melts: under 80% of pairs were in order, and changes were worse than predicting none. A melt compensates each charge and these cells don't, and the errors follow the defect's charge, by about 1 eV for each unit.", "definitions": "A level is the Fermi level at which two relaxed charges are equal in energy, whatever barrier lies between them. A vertical level keeps the atoms of its first charge, and has no attraction between electron and hole. Each method's edges are its own highest filled and lowest empty levels of the same cell with nothing added. They can be tail states, and they and the film's own traps can lie on the miscoordinated atoms that a fast quench leaves. U is the level at which a charge gains an electron less that at which it loses one. It is given only at sites where every carrier is on or beside the defect, and the spin on the Mg changes in both steps with no bond between anions made or broken, so its mean needn't be the difference of the mean levels. A carrier counts as spread if under about half of it lies in a sphere of 15 atoms' volume. So small a cell can't hold a shallow, hydrogen-like state. A state with no unpaired electron is spin-restricted. Each method has its own state of each charge, which is the lowest that it found, except that one with a spread carrier has to be 0.7 eV lower to count, and one with a carrier trapped elsewhere 0.5 eV. Charges that weren't tried can be lower, as the film itself can trap further carriers. A bond is any contact within 0.45 Å of the covalent radii's sum that no third atom bridges at over 80°. Formation energies have the Fermi level at the method's own valence edge, and exchange atoms with hcp Mg. They leave out what the glass itself gained, where undoing the defect shows a gain. If the Mg held all the change, its formal valence would be the charge. An atom's spin or share is that in its Voronoi cell.", "charges_tried": ["+2", "+1", "0"], "site": "5 of 6", "place_angstrom": [1.71, 1.07, 3.81], "the_host_cells_atoms_by_number_of_bonds_in_r2scan": {"La": {"5": 8, "6": 17, "7": 15, "8": 2}, "O": {"3": 3, "4": 47, "5": 12, "6": 1}}, "structure_before_relaxing_made_from_the_r2scan_host": {"lattice_angstrom": [[12.421, 0.421, 0.186], [0.425, 12.312, 0.241], [0.185, 0.238, 12.143]], "positions_angstrom": {"La1": [4.16, 7.69, 5.84], "La2": [9.65, 11.9, 9.86], "La3": [10.95, 7.91, 4.19], "La4": [7.41, 8.99, 4.88], "La5": [1.46, 9.87, 4.12], "La6": [0.98, 8.54, 7.6], "La7": [1.62, 6.64, 2.17], "La8": [3.49, 9.17, 10.96], "La9": [10.35, 8.55, 9.67], "La10": [2.48, 11.75, 0.96], "La11": [3.89, 10.97, 7.68], "La12": [0.43, 1.17, 6.45], "La13": [2.88, 1.97, 9.9], "La14": [11.09, 0.85, 3.43], "La15": [5.96, 11.67, 10.76], "La16": [8.38, 11.49, 2.75], "La17": [4.83, 6.02, 12.04], "La18": [8.47, 5.75, 6.68], "La19": [6.52, 2.39, 9.13], "La20": [6.88, 8.6, 8.55], "La21": [10.77, 6.17, 0.32], "La22": [4.8, 8.68, 2.32], "La23": [4.47, 5.54, 8.35], "La24": [11.04, 4.44, 4.1], "La25": [4.81, 12.5, 3.65], "La26": [1.34, 4.95, 6.2], "La27": [11.62, 10.38, 1.04], "La28": [1.58, 5.58, 10.2], "La29": [1.01, 11.6, 9.94], "La30": [7.2, 2.44, 3.92], "La31": [7.65, 8.65, 12.23], "La32": [7.83, 6.08, 2.73], "La33": [10.48, 10.85, 6.29], "La34": [9.29, 2.31, 6.63], "La35": [1.57, 3.12, 1.08], "La36": [8.09, 5.39, 10.48], "La37": [11.13, 4.41, 8.86], "La38": [4.08, 2.4, 6.28], "La39": [5.24, 2.47, 0.69], "La40": [7.07, 12.0, 6.69], "La41": [11.02, 2.14, 12.18], "La42": [4.62, 4.96, 3.65], "O43": [3.0, 7.71, 3.79], "O44": [6.21, 4.19, 10.94], "O45": [0.93, 1.55, 11.61], "O46": [8.65, 6.51, 12.48], "O47": [6.22, 6.57, 7.38], "O48": [10.91, 5.13, 6.61], "O49": [0.17, 11.58, 5.33], "O50": [8.94, 6.93, 8.77], "O51": [10.26, 6.12, 2.58], "O52": [5.58, 9.43, 6.55], "O53": [8.47, 3.92, 8.38], "O54": [4.4, 3.28, 8.46], "O55": [2.92, 3.92, 11.28], "O56": [3.86, 4.99, 5.91], "O57": [12.84, 6.0, 4.26], "O58": [6.54, 7.21, 10.6], "O59": [2.16, 9.82, 9.03], "O60": [6.74, 2.1, 6.32], "O61": [6.37, 0.97, 2.03], "O62": [1.81, 2.81, 5.64], "O63": [5.86, 7.16, 4.21], "O64": [1.36, 10.24, 11.85], "O65": [5.23, 9.75, 0.22], "O66": [5.13, 9.86, 9.39], "O67": [8.86, 0.67, 4.42], "O68": [4.46, 12.48, 5.9], "O69": [12.52, 8.84, 2.68], "O70": [11.47, 10.37, 8.65], "O71": [3.43, 11.86, 10.85], "O72": [0.65, 5.27, 0.39], "O73": [5.96, 6.87, 1.39], "O74": [3.56, 6.82, 10.21], "O75": [2.58, 9.47, 6.21], "O76": [9.76, 10.01, 4.17], "O77": [1.96, 0.55, 8.1], "O78": [4.83, 2.62, 4.08], "O79": [1.05, 4.01, 8.54], "O80": [11.15, 2.11, 8.19], "O81": [6.52, 4.14, 2.39], "O82": [6.75, 11.35, 4.43], "O83": [8.04, 13.15, 10.68], "O84": [10.39, 4.28, 11.19], "O85": [0.61, 11.32, 2.32], "O86": [4.95, 1.61, 10.93], "O87": [12.11, 9.07, 5.85], "O88": [11.63, 2.87, 2.13], "O89": [8.2, 9.97, 10.22], "O90": [8.64, 4.17, 4.69], "O91": [7.45, 9.22, 2.36], "O92": [10.29, 12.47, 1.75], "O93": [10.29, 8.6, -0.15], "O94": [3.28, 4.7, 1.86], "O95": [2.38, 6.64, 7.57], "O96": [11.16, 2.42, 5.19], "O97": [3.21, 1.4, 1.52], "O98": [11.44, 12.35, 11.29], "O99": [5.79, 12.6, 8.54], "O100": [9.22, 12.53, 7.67], "O101": [3.27, 7.61, 0.82], "O102": [3.46, 10.71, 2.91], "O103": [8.82, 7.14, 4.86], "O104": [11.84, 6.82, 9.96], "O105": [8.43, 9.8, 6.94], "Mg106": [1.71, 1.07, 3.81]}}, "gap_in_hse06_ev": 4.7, "gap_in_r2scan_ev": 3.69, "levels": [{"charges": "+2/+1", "above_valence_edge_in_hse06_ev": 4.02, "below_conduction_edge_in_hse06_ev": 0.68, "above_valence_edge_in_r2scan_ev": 3.24}, {"charges": "+1/0", "above_valence_edge_in_hse06_ev": 4.04, "below_conduction_edge_in_hse06_ev": 0.65, "above_valence_edge_in_r2scan_ev": 3.34}], "vertical_levels": [{"from_charge": "+1", "to_charge": "+2", "above_valence_edge_in_hse06_ev": 2.77, "below_conduction_edge_in_hse06_ev": 1.93}, {"from_charge": "0", "to_charge": "+1", "above_valence_edge_in_hse06_ev": 3.08, "below_conduction_edge_in_hse06_ev": 1.61}], "u_by_charge_in_hse06_ev": {"+1": 0.02}, "states_in_hse06": [{"charge": "+2", "unpaired_electrons": 0, "lowest_of_the_charges_tried_at_fermi_levels": "below 4.02 eV", "formation_energy_in_r2scan_ev": -5.92, "correction_included_in_hse06_ev": 0.3, "bonds_of_the_added_Mg": "O at 1.93, O at 1.95, O at 1.97, O at 1.99 Å", "unpaired_electrons_tried_in_either_method": [0], "starts": {"HSE06": 1, "r²SCAN": 11}, "largest_force_ev_per_angstrom": 0.039, "relaxed_positions_of_atoms_that_moved_over_0.15_angstrom": {"La2": [9.64, 12.02, 9.99], "La10": [2.42, 11.8, 1.11], "La12": [0.56, 1.12, 6.34], "La13": [3.21, 2.01, 9.99], "La15": [5.87, 11.54, 10.81], "La16": [8.44, 11.34, 2.84], "La17": [4.9, 5.93, 11.85], "La19": [6.74, 2.35, 8.98], "La22": [4.73, 8.55, 2.27], "La25": [4.9, 12.36, 3.67], "La26": [1.46, 5.01, 6.1], "La29": [1.14, 11.87, 10.04], "La35": [1.28, 3.1, 0.83], "La36": [8.23, 5.45, 10.4], "La37": [11.24, 4.23, 8.74], "La39": [6.56, 2.27, 0.34], "La41": [10.75, 2.11, 12.11], "La42": [4.73, 5.06, 3.55], "O44": [6.38, 4.23, 10.85], "O48": [10.79, 4.97, 6.61], "O54": [4.61, 3.29, 8.48], "O57": [12.67, 6.1, 4.39], "O59": [2.12, 10.02, 9.05], "O61": [6.47, 0.81, 2.14], "O62": [1.93, 2.77, 5.33], "O65": [5.18, 9.59, 0.19], "O67": [8.94, 0.65, 4.63], "O70": [11.24, 10.52, 8.63], "O71": [3.51, 12.0, 11.0], "O73": [5.74, 6.52, 1.58], "O76": [9.68, 9.96, 4.29], "O77": [2.14, 0.76, 8.1], "O78": [4.66, 2.6, 4.04], "O79": [1.08, 4.2, 8.34], "O80": [11.3, 2.01, 8.08], "O81": [6.68, 3.95, 2.37], "O83": [8.82, 13.98, 11.23], "O84": [10.53, 4.55, 11.03], "O86": [5.33, 1.56, 11.03], "O88": [11.44, 2.87, 2.0], "O89": [8.06, 10.23, 10.41], "O94": [2.74, 4.44, 2.55], "O95": [2.45, 6.77, 7.37], "O96": [11.3, 2.42, 5.13], "O97": [2.47, 1.42, 2.17], "O100": [8.91, 12.87, 8.04], "O101": [3.21, 7.43, 0.76], "O104": [12.29, 7.54, 9.57], "Mg106": [2.73, 2.74, 3.55]}}, {"charge": "+1", "unpaired_electrons": 1, "carriers": "on or beside the defect", "lowest_of_the_charges_tried_at_fermi_levels": "above 4.02 eV and below 4.04 eV", "formation_energy_in_r2scan_ev": -2.68, "correction_included_in_hse06_ev": 0.12, "bonds_of_the_added_Mg": "O at 1.99, O at 2.01, O at 2.02, O at 2.22 Å", "atoms_with_most_spin": [{"atom": "Mg106", "spin": 0.31}], "unpaired_electrons_tried_in_either_method": [1], "starts": {"HSE06": 1, "r²SCAN": 27}, "largest_force_ev_per_angstrom": 0.044, "relaxed_positions_of_atoms_that_moved_over_0.15_angstrom": {"La1": [4.2, 7.83, 5.87], "La7": [1.56, 6.48, 2.21], "La8": [3.27, 9.07, 10.95], "La10": [2.58, 11.6, 1.03], "La12": [0.51, 1.15, 6.23], "La14": [11.11, 0.93, 3.26], "La15": [5.8, 11.53, 10.92], "La17": [5.06, 6.08, 11.92], "La19": [6.66, 2.37, 9.36], "La21": [10.71, 6.06, 0.44], "La25": [4.85, 12.29, 3.78], "La26": [1.5, 5.03, 6.14], "La29": [1.05, 11.82, 9.97], "La31": [7.88, 8.57, 12.31], "La35": [1.12, 2.92, 0.82], "La37": [11.26, 4.23, 8.72], "La39": [5.02, 2.47, 0.83], "La41": [10.54, 1.98, 11.92], "La42": [4.53, 5.12, 3.72], "O43": [3.12, 7.3, 3.8], "O45": [0.7, 1.55, 11.31], "O46": [8.62, 6.32, 12.55], "O48": [10.72, 4.95, 6.59], "O52": [5.61, 9.53, 6.67], "O54": [4.56, 3.24, 8.52], "O56": [4.0, 4.9, 5.96], "O57": [12.67, 6.09, 4.42], "O60": [6.68, 2.06, 6.19], "O62": [1.95, 2.86, 5.41], "O65": [4.45, 10.01, 0.39], "O66": [5.01, 9.8, 9.55], "O67": [8.84, 0.85, 4.2], "O68": [4.65, 12.45, 6.04], "O70": [11.31, 10.34, 8.56], "O71": [3.39, 12.05, 10.79], "O77": [2.05, 0.69, 7.97], "O78": [4.54, 2.52, 4.01], "O79": [1.15, 4.15, 8.4], "O80": [11.28, 2.06, 8.03], "O81": [6.27, 4.18, 2.39], "O83": [8.97, 13.8, 10.81], "O84": [10.47, 4.5, 10.96], "O86": [5.15, 1.53, 11.07], "O88": [11.25, 2.9, 1.84], "O89": [8.02, 10.13, 10.43], "O90": [8.51, 4.21, 4.6], "O91": [7.31, 9.43, 2.19], "O92": [10.31, 12.33, 1.64], "O93": [10.21, 8.41, -0.15], "O94": [2.71, 4.33, 2.51], "O95": [2.57, 6.77, 7.37], "O97": [3.02, 1.42, 1.69], "O98": [11.39, 12.16, 11.18], "O99": [6.11, 12.53, 8.8], "O101": [3.25, 7.35, 0.81], "O102": [3.43, 10.58, 3.08], "O104": [12.37, 7.4, 9.53], "Mg106": [2.59, 2.61, 3.51]}}, {"charge": "0", "unpaired_electrons": 0, "carriers": "on or beside the defect", "lowest_of_the_charges_tried_at_fermi_levels": "above 4.04 eV", "formation_energy_in_r2scan_ev": 0.66, "bonds_of_the_added_Mg": "O at 2.00, O at 2.04, O at 2.10 Å", "other_minima": [{"uncorrected_energy_over_this_in_hse06_ev": 0.57, "unpaired_electrons": 2, "carriers": "some trapped elsewhere in the film"}], "unpaired_electrons_tried_in_either_method": [0, 2], "starts": {"HSE06": 2, "r²SCAN": 33}, "largest_force_ev_per_angstrom": 0.02, "relaxed_positions_of_atoms_that_moved_over_0.15_angstrom": {"La1": [4.16, 7.84, 5.83], "La7": [1.55, 6.49, 2.21], "La8": [3.26, 9.09, 10.91], "La10": [2.59, 11.6, 1.01], "La12": [0.54, 1.1, 6.19], "La13": [3.06, 2.03, 9.95], "La14": [11.17, 0.94, 3.25], "La15": [5.83, 11.53, 10.89], "La17": [5.06, 6.09, 11.87], "La19": [6.71, 2.36, 9.25], "La21": [10.71, 6.02, 0.47], "La25": [4.79, 12.38, 3.74], "La26": [1.34, 5.12, 6.23], "La29": [1.06, 11.91, 9.95], "La30": [7.05, 2.47, 3.95], "La31": [7.89, 8.56, 12.3], "La35": [1.22, 2.91, 0.85], "La36": [8.23, 5.36, 10.41], "La37": [11.27, 4.09, 8.75], "La41": [10.56, 2.0, 11.93], "La42": [4.45, 5.07, 3.73], "O43": [3.08, 7.4, 3.77], "O45": [0.7, 1.59, 11.27], "O46": [8.62, 6.3, 12.56], "O49": [0.05, 11.54, 5.23], "O54": [4.58, 3.26, 8.51], "O55": [3.05, 3.92, 11.38], "O57": [12.65, 6.12, 4.4], "O59": [2.09, 10.05, 8.98], "O62": [1.85, 2.98, 5.61], "O65": [4.46, 9.99, 0.34], "O66": [5.02, 9.8, 9.52], "O67": [8.81, 0.85, 4.25], "O68": [4.69, 12.47, 6.03], "O70": [11.29, 10.35, 8.55], "O71": [3.43, 12.08, 10.76], "O75": [2.63, 9.6, 6.16], "O77": [2.17, 0.8, 7.93], "O78": [4.44, 2.56, 4.06], "O79": [1.12, 4.21, 8.52], "O80": [11.35, 1.92, 8.07], "O81": [6.27, 4.19, 2.47], "O83": [9.01, 13.85, 10.77], "O84": [10.48, 4.49, 10.96], "O86": [5.27, 1.53, 10.95], "O88": [11.27, 2.93, 1.83], "O89": [8.07, 10.13, 10.43], "O91": [7.32, 9.43, 2.17], "O92": [10.31, 12.36, 1.65], "O93": [10.22, 8.38, -0.11], "O94": [2.61, 4.31, 2.56], "O95": [2.55, 6.83, 7.36], "O97": [3.2, 1.35, 1.26], "O98": [11.41, 12.17, 11.18], "O99": [6.16, 12.49, 8.77], "O101": [3.23, 7.34, 0.76], "O102": [3.45, 10.58, 3.04], "O104": [12.47, 7.56, 9.59], "Mg106": [2.36, 2.64, 3.7]}}]}